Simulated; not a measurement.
{"formula": "Nb2VCo9", "space_group": "P4/mmm", "property": "relaxed structure and formation energy", "method": {"name": "r²SCAN", "program": "dft", "known_error": "On magnetic metals in our tests, it missed measured formation enthalpies by 0.08 eV per atom and volumes by 2% on average. Its competing phases and elements may have used any of our builds. Put on one zero, their energies agreed within 0.13 meV per atom in nine of ten, but about one magnetic run in fifty ended in another state."}, "notes": ["A learned potential took the relaxation's first steps, and DFT finished it. No distortion of lower symmetry was looked for, except any that an order of spins or orbitals brings, so the crystal may be unstable against one.", "The hull is built from a list of measured and predicted phases of these elements, in the same method. Most of those were relaxed by a learned potential and then loosely by DFT, which in a few left the potential's cell as it was.", "In our tests the cohesive energies of 22 transition metals missed by 0.4 eV per atom on average, and a compound carries its elements' errors in proportion.", "The states at the Fermi level are averaged over about 0.1 eV.", "A label such as Co1 counts that element's sites, in the structure's order.", "The formation energy is relative to bcc Nb, bcc V and ferromagnetic fcc Co (lower in r²SCAN than its usual form).", "Our list of phases has no other structure of this formula, so none was compared.", "r²SCAN puts the magnetic metals Cr, Fe and Co too low in energy beside many of their compounds, so one that has been made can seem unstable, most of all where that element is among its competing phases. In our tests, the formation energies of CoSb, Co₂P, Zr₂Co, HfCo₂, FeGe, FeSi and Cr₃Si lay about 0.1 to 0.2 eV per atom above measured ones, but those of Pt's alloys with Cr or Fe (CrPt₃, FePt, FePt₃ and Fe₃Pt) lay about as far below.", "r²SCAN can give a metal moments that are too large, or that the real one lacks, and can choose the wrong order."], "values": {"formation_energy_eV_per_atom": -0.016, "energy_above_hull_meV_per_atom": 52, "cohesive_energy_eV_per_atom": 5.02, "band_gap_eV": 0.0, "states_at_fermi_level_per_eV_per_atom": 0.56, "unenhanced_sommerfeld_coefficient_mJ_per_K2_per_mol_of_atoms": 1.33, "density_g_per_cm3": 9.19, "volume_Å3_per_atom": 11.55, "magnetic_order": "ferrimagnetic", "kind_of_order_is_decided_in_this_method": true, "net_moment_μB_per_formula_unit": 5.45, "dimensions_of_bonding": 3, "is_polar": false, "nearest_neighbours_Å": {"Co–Co": 2.46, "V–Co": 2.46, "Nb–Co": 2.54}, "neighbours": {"Nb": "12 Co (4 at 2.54, 4 at 2.55 and 4 at 2.60 Å) [cuboctahedron]", "V": "12 Co (8 at 2.46 and 4 at 2.55 Å) [cuboctahedron]", "Co1": "8 Co at 2.46 Å and 4 V at 2.55 Å [cuboctahedron]", "Co2": "4 Nb at 2.54 Å and 8 Co (4 at 2.55 and 4 at 2.57 Å) [cuboctahedron]", "Co3": "4 Nb at 2.55 Å and 8 Co at 2.57 Å [cuboctahedron]", "Co4": "2 V at 2.46 Å, 8 Co (2 at 2.46, 4 at 2.55 and 2 at 2.57 Å) and 2 Nb at 2.60 Å [cuboctahedron]"}, "shortest_distances_of_other_pairs_Å": {"Nb–V": 3.55, "Nb–Nb": 3.59, "V–V": 3.6}, "lowest_mixture_of_other_formulas": [{"formula": "Co", "share_of_atoms": 0.5}, {"formula": "NbCo", "space_group": "Pm-3m", "share_of_atoms": 0.333, "formation_energy_eV_per_atom": -0.127, "structure_is_from": "the Materials Project"}, {"formula": "VCo", "space_group": "Pm-3m", "share_of_atoms": 0.167, "formation_energy_eV_per_atom": -0.155, "structure_is_from": "the Materials Project"}], "energy_above_that_mixture_meV_per_atom": 52}, "structure": {"cell": {"a": 3.6, "c": 10.694}, "sites": [["Nb", "2g", 0, 0, 0.3319], ["V", "1a", 0, 0, 0], ["Co", "1c", 0.5, 0.5, 0], ["Co", "2e", 0, 0.5, 0.5], ["Co", "2h", 0.5, 0.5, 0.3287], ["Co", "4i", 0, 0.5, 0.1567]], "relaxed_in": "r²SCAN", "before_relaxation": {"source": "a calculated one from the Alexandria database", "space_group": "P4/mmm", "cell": {"a": 3.62, "c": 10.809}, "sites": [["Nb", "2g", 0, 0, 0.3298], ["V", "1a", 0, 0, 0], ["Co", "1c", 0.5, 0.5, 0], ["Co", "2e", 0, 0.5, 0.5], ["Co", "2h", 0.5, 0.5, 0.329], ["Co", "4i", 0, 0.5, 0.1564]]}}, "run_times": {"relaxation_and_ground_state": ["The learned potential PET-OMat, first guess at the structure, which DFT may not use (12 atoms): 7 s on 4 vCPUs (AMD EPYC).", "r²SCAN single point, 4 runs (12 atoms, spin-polarised): from 31 s to 4.3 min (both of those: 256 k-points, light settings) on 4 vCPUs, summing to 9.0 min.", "r²SCAN single point, 3 runs (spin-polarised, light settings): from 85 s (12 atoms, 256 k-points) to 7.8 min (24 atoms, 128 k-points) on 16 vCPUs, summing to 12 min.", "r²SCAN relaxation, 3 runs (12 atoms, spin-polarised): from 18 s (288 k-points, 6 steps) to 2.0 min (600 k-points, 7 steps) on 16 vCPUs (AMD EPYC), summing to 3.8 min.", "r²SCAN single point, 75 runs (12 atoms, 256 k-points, light settings): from 9 s to 6.4 min (spin-polarised) on 4 vCPUs, summing to 1.9 h.", "r²SCAN single point, 4 runs (spin-polarised): from 16 s (12 atoms, 600 k-points) to 68 s (24 atoms, 128 k-points, light settings) on 16 vCPUs (AMD EPYC), summing to 3.1 min.", "r²SCAN single point, with its SCF unconverged, 2 runs (12 atoms, 256 k-points, spin-polarised, light settings): 3.8 to 7.9 min each on 4 vCPUs (AMD EPYC).", "r²SCAN single point with band energies (12 atoms, 600 k-points, bands at 170 k-points, spin-polarised): 24 s on 16 vCPUs (AMD EPYC).", "Together these used 14 vCPU-hours."]}}